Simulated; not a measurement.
{"fragment": "CH3C(CH2)NH", "formula": "C3H6N", "face": "HfN(100)", "about": "Part of a network of reactions for the thermal atomic layer deposition of HfN on itself. The slab was cut from the crystal at rev-vdW-DF2's lattice (a = 4.529 Å), and is 6.9 Å thick, with its lowest 50% of atoms held and Hf and N outermost. In rev-vdW-DF2 it had the lowest surface energy of 6 endings with the film's own formula, of 6 low-index faces that aren't polar, each in its smallest cell. In rev-vdW-DF2's tests of this slab with Cl, CO and an adatom, a finer k-mesh than the energies' moved an energy of adsorption by up to 0.02 eV (1.1%), a wider cell (where the site was the same) by 0.01 eV (0.6%), and more held layers by 0.07 eV (3.0%), where the percentages are of those energies' mean size. Its low work function can bring the program's warning of density in the vacuum, but 7.5 Å more vacuum moved the energies of NH₃, NH₂ and Br by at most 0.001 eV (0.1% of their binding). Vibrations are taken on a rigid slab, so by the reduced mass the stretch of a bond to one of its N, other than H's, can be a quarter or more too low.", "method": "Plane-wave PAW DFT. rev-vdW-DF2 made the structures and vibrations, from starts that learned potentials proposed, and r²SCAN+rVV10, optB88-vdW and RPBE are single points on those structures. optB88-vdW is close kin to rev-vdW-DF2, so their agreement shows little, and RPBE has no dispersion, so it binds large fragments too weakly. A star marks what is adsorbed. Each fragment is alone in its cell on a clean face, where a film that grows is crowded and rough. Energies are electronic, with no zero-point energy unless they say so. The slab is Hf40N40, with its lowest 40 atoms held, in a cell of 1.03 nm² by 25 Å, with a dipole correction. Its k-mesh is 2×2 shifted for structures and 3×3 for energies, which are extrapolated from a Gaussian smearing of 0.2 eV. Each energy had a search for lower electronic states. rev-vdW-DF2's also tested for a magnet, and the other methods have spin only where it found one. Free molecules and solids were relaxed in rev-vdW-DF2 too, in cells and meshes of their own, and each method has one cutoff for them and the slab. Atoms count as bonded within 1.22 times the sum of their covalent radii plus 0.1 Å, and hollows of different stacking aren't told apart. Wavenumbers are with the slab held still, so by the reduced mass the stretch of a bond to one of its atoms is too low, by up to about half where that atom is much the lighter.", "search": "The learned potential PET-MAD relaxed 112 starts, which were made by docking it at random sites. It then tried 64 changes to the lowest. Another learned potential relaxed 144 more starts. DFT relaxed 4 of the proposed structures.", "known_errors": ["Against 9 binding energies of H, O and small molecules on Ru, Rh and Ir, derived from measurements, the mean absolute error was 0.33 eV (29% of the mean size) in rev-vdW-DF2, 0.49 (43%) in r²SCAN+rVV10, 0.33 (29%) in optB88-vdW and 0.29 (25%) in RPBE. In rev-vdW-DF2, all of them were too strong. RPBE's error is mostly that of NH₃ and two alkanes, which it binds too weakly or not at all. In rev-vdW-DF2, 7 differences between them of over 0.2 eV (0.61 on average) were 25% off, and 100% had the right sign. So rev-vdW-DF2 missed our pass mark (0.2 eV and 25%, with differences under 50% off and 85% right in sign). Trends between faces are barely tested. No measured case had a halogen, a precursor or a large ligand, or was on Mo or a compound.", "A random 75 early fragments were searched again, about three times as hard and from another seed. In rev-vdW-DF2 that found a state over 0.1 eV lower (3% of a mean formation energy) in 6 of them, by at most 0.8 eV. The larger ones among them had had about 50 to 65 starts on PET-MAD, where later ones have 112."], "formation_energy_eV": {"reaction": "3 CH4(g) + NH3(g) → CH3C(CH2)NH* + 4.5 H2(g)", "rev-vdW-DF2": 1.28, "r²SCAN+rVV10": 1.35, "optB88-vdW": 1.07, "RPBE": 2.48, "range": "1.41 eV, 91% of their mean size (0.28 eV without RPBE)", "signs": "agree"}, "in_rev-vdW-DF2": {"bonded": "C to 1 Hf; N to 1 Hf", "bonds_to_the_slab_Å": {"C1–Hf(s)": [2.5], "N9–Hf(s)": [2.25]}, "own_bonds_Å": {"C1–C4": 1.41, "C4–C5": 1.51, "C4–N9": 1.34}, "bader_charge_e": -0.7, "bader_charges_e": {"C1": -0.31, "C4": 0.51, "C5": 0.0, "N9": -1.23}, "work_function_eV": {"clean": 2.87, "with_it": 2.79}, "d_band_centre_of_the_bonded_atoms_when_clean_eV": 1.44, "largest_move_of_a_slab_atom_Å": 0.17, "wavenumbers_cm-1": "49 67 90 117 143 272 299 456 517 555 630 707 754 851 979 1004 1043 1179 1336 1361 1403 1423 1427 1498 2901 2973 2998 3029 3083 3350", "poses_and_their_eV_above_it_on_the_structures_mesh": [["C to 1 Hf; N to 1 Hf", 0.0], ["C to 1 Hf; N to 1 Hf", 0.17]], "structure_Å": "C1 0.00 0.00 2.43; H2 -0.07 0.91 3.03; H3 -0.96 -0.50 2.25; C4 1.08 -0.86 2.73; C5 2.20 -0.34 3.60; H6 3.16 -0.37 3.05; H7 2.32 -0.98 4.49; H8 2.02 0.69 3.94; N9 1.21 -2.09 2.22; H10 2.03 -2.56 2.63; Hf(s) 0.05 0.54 -0.01; Hf(s) 1.03 -2.52 0.02"}, "run_times": ["a search for a fragment's poses with the learned potential PET-MAD (90 atoms): 479 s on 16 vCPUs (AMD EPYC).", "relaxations with a learned potential, and not DFT (90 atoms): 16 s on one shared H100.", "rev-vdW-DF2 relaxation of a slab, 5 runs (80 to 90 atoms): 41 to 644 s each on 16 vCPUs (AMD EPYC, Intel Xeon).", "rev-vdW-DF2 single point on a slab, with a search for lower electronic states, 3 runs (80 to 90 atoms): 50 to 641 s each on 16 vCPUs (AMD EPYC, Intel Xeon).", "r²SCAN+rVV10 single point on a slab, with a search for lower electronic states, 2 runs (80 to 90 atoms): 185 to 605 s each on 16 vCPUs (AMD EPYC, Intel Xeon).", "optB88-vdW single point on a slab, with a search for lower electronic states, 2 runs (80 to 90 atoms): 68 to 81 s each on 16 vCPUs (AMD EPYC).", "RPBE single point on a slab, with a search for lower electronic states, 2 runs (80 to 90 atoms): 57 to 60 s each on 16 vCPUs (AMD EPYC).", "rev-vdW-DF2 force constants of an adsorbate by finite differences in the DFT code, 2 runs (90 atoms): 580 to 608 s each on 16 vCPUs (AMD EPYC)."]}